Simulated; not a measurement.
{"formula": "Ba2Zn7F18", "space_group": "P-1", "property": "band gap", "method": {"name": "HSE06, without phonons or spin–orbit coupling, but for the values that name the coupling", "program": "dft"}, "notes": ["HSE06's band edges were sought on its k-mesh, at points where the ground state's bands lie at or near their edges, and where its own levels pointed to a narrower gap. So a place that symmetry doesn't fix is usually taken from those bands, and is only rough.", "Coordinates of k are in the reciprocal axes of the conventional cell."], "structure": {"cell": {"a": 7.015, "b": 7.298, "c": 7.484, "alpha": 94.25, "beta": 92.98, "gamma": 116.28}, "sites": [["Ba", "2i", 0.3152, 0.689, 0.1316], ["Zn", "1a", 0, 0, 0], ["Zn", "2i", 0.1792, 0.3804, 0.6941], ["Zn", "2i", 0.1913, 0.8717, 0.6794], ["Zn", "2i", 0.391, 0.2693, 0.3773], ["F", "2i", 0.0803, 0.283, 0.9299], ["F", "2i", 0.0925, 0.126, 0.263], ["F", "2i", 0.101, 0.6048, 0.7832], ["F", "2i", 0.1107, 0.7736, 0.4244], ["F", "2i", 0.2835, 0.0093, 0.9442], ["F", "2i", 0.2994, 0.1769, 0.6227], ["F", "2i", 0.3194, 0.5119, 0.4726], ["F", "2i", 0.4797, 0.561, 0.8233], ["F", "2i", 0.4982, 0.9264, 0.6838]], "relaxed_in": "r²SCAN", "starting_structure": "a measured one from the Crystallography Open Database"}, "values": {"band_gap_eV": 6.74, "gap_type": "indirect", "valence_top_at": "near k = (0.34, −0.09, 0.47)", "conduction_bottom_at": "Γ", "least_direct_gap_eV": 6.78, "least_direct_gap_at": "Γ", "band_gap_with_spin_orbit_eV": 6.73}, "ground_state": {"method": "r²SCAN", "program": "dft", "energy_above_hull_meV_per_atom": 0, "band_gap_eV": 4.98, "magnetic_order": "none"}, "notes_on_the_results": {"notes": ["The gap with spin–orbit coupling is HSE06's, less the 0.01 eV that the coupling takes from the gap in r²SCAN on this structure."], "on_the_method": {"known_error": "In our tests on 19 halides to which it gave over 6 eV, HSE06 was 2 eV narrower than the measured gap on average."}}, "run_times": {"this_property": ["HSE06 single point with band energies (27 atoms, 3×3×3 k-mesh, bands at 3 k-points): 31 s on 16 vCPUs (AMD EPYC).", "r²SCAN+SOC single point with band energies (27 atoms, 36 k-points, with a search for the band edges over many further k-points): 31 s on 16 vCPUs (AMD EPYC).", "Together these used 17 vCPU-minutes.", "Of these, the runs added for a study of the band edges with spin–orbit coupling (methods run: r²SCAN+SOC) used 8.3 vCPU-minutes.", "A calculation may also rest on runs that weren't added for it."]}}